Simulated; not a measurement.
{"formula": "ZrCu2As2", "space_group": "P-3m1", "property": "orbital make-up of the electronic states", "method": {"name": "r²SCAN, with Löwdin's projections of the states", "program": "our DFT code", "known_error": "In our tests on 61 crystals, our DFT code and VASP agreed within 0.05 eV on a centre and 1 point on a share nine times in ten, but another choice of orbitals often changes a share by 10 to 60% of itself, and typically moves a centre by 0.1 eV, or by 0.3 for an early metal's d and 0.7 for a metal's p."}, "notes": ["Our DFT code projects the states on free atoms' orbitals, made orthogonal by Löwdin's method, and our own script averages over energy, so counts and shares are approximate.", "A shell's centre is the mean energy of the middle 80% of its filled states, over all its element's atoms, and its marks are the means around their 10% and 90% points. Its count includes its share of the bonds, so a formally empty shell has one too.", "Energies are from the Fermi level, and states are counted down to −12 eV, or −17 for Zr 4d, As 4s and As 4p. A shell may have gaps between its marks, so its centre is a mean and needn't be a level. Weight in a distant band can pull a mark far out, and the centre too.", "Densities of states are of both spins, and are converged to about 5%, except beside narrow peaks and in dips. Those at the Fermi level are averaged over about 0.1 eV, so beside a steep edge they take in its tail.", "The rest of the states lies in shells that aren't named, such as most elements' outer s, or in no orbital, as between the atoms. Most metals' empty p shells aren't projected on, so their neighbours' counts and shares take in part of that weight."], "values": {"filled_shells": {"Zr 4d": {"electrons_per_atom": 3.0, "centre_eV": -3.4, "lower_mark_eV": null, "upper_mark_eV": -1.0}, "Cu 3d": {"electrons_per_atom": 9.7, "centre_eV": -3.58, "lower_mark_eV": -4.9, "upper_mark_eV": -2.2}, "As 4s": {"electrons_per_atom": 1.6, "centre_eV": -12.28, "lower_mark_eV": -13.0, "upper_mark_eV": -8.5}, "As 4p": {"electrons_per_atom": 4.1, "centre_eV": -4.25, "lower_mark_eV": -6.3, "upper_mark_eV": -1.3}}, "states_at_the_fermi_level_per_eV_per_atom": 0.12, "mean_states_per_eV_per_atom_in_ranges_from_the_fermi_level": {"−1.5 to 0 eV": 0.33, "−0.3 to 0 eV": 0.1, "0 to 0.3 eV": 0.16, "0 to 1.5 eV": 0.44}, "shares_at_the_fermi_level_percent": {"Zr 4d": 51, "As 4p": 27, "Cu 3d": 14, "As 4s": 1, "the rest": 7}, "states_at_the_fermi_level_per_eV_per_atom_of_its_element": {"Zr 4d": 0.32, "Cu 3d": 0.044, "As 4s": 0.003, "As 4p": 0.083}}, "structure": {"cell": {"a": 3.947, "c": 6.345}, "sites": [["Zr", "1a", 0, 0, 0], ["Cu", "2d", "1/3", "2/3", 0.3609], ["As", "2d", "1/3", "2/3", 0.7512]], "relaxed_in": "r²SCAN", "starting_structure": "a calculated one from the Alexandria database"}, "ground_state": {"method": "r²SCAN", "program": "our DFT code", "energy_above_hull_meV_per_atom": 0, "magnetic_order": "none"}, "notes_on_the_results": {"notes": ["Part of Zr 4d lies far down, among the s bands, which pull its lower mark down to −8.5 eV, so that isn't given as a value.", "Within 1.5 eV of the Fermi level the density of states, per eV and atom and averaged over about 0.1 eV, is highest (0.95) at the upper end of that range. Within 1.5 eV of the Fermi level it is lowest (0.099) at −0.20 eV."]}, "run_times": {"this_property": ["Our DFT code, r²SCAN single point with density of states (5 atoms, 600 k-points, 3,971-point k-mesh for the density of states): 31 s on 4 vCPUs (AMD EPYC)."]}}